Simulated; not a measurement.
{"title": "GaBr₃ leaving (*Br)₂(*PH)GaBr, on bare GaP(110) (after 3 HBr)", "sort": "desorption of a product", "process": "chemical etching, by neutral molecules or atoms in a vacuum, with no ions, light or solvent", "equation": "(*Br)₂(*PH)GaBr → the surface without it + GaBr₃(g)", "notation": "A star marks an atom that is bound to the rest of the solid, a dot a dangling bond, and (g) one molecule or atom in the gas.", "surface": "bare GaP(110). The surface had already been through *Ga + *P + HBr(g) → *Ga–Br + *P–H. Then came *GaBr + *P + HBr(g) → *GaBr–Br + *P–H. Then came *GaBr₂ + *P + HBr(g) → *GaBr₂–Br + *P–H. Each earlier step gave the lowest such product that a search found, whatever its barrier. A freer search of one of those steps ended with another bond broken, and the search for this step didn't start from that form, whatever its energy.", "series": [{"series": "A surface atom desorbs with its end groups (the earlier steps: 3 × HBr on one cation; what leaves with it: Br₃)", "what_changes": "the surface and its site", "here": "bare GaP(110); Ga"}, {"series": "A surface atom desorbs with its end groups (the surface: bare GaP(110); the earlier steps: 3 × HX on one Ga; what leaves with it: X₃; the atom: Ga)", "what_changes": "the halogen X", "here": "Br"}], "method": {"slab": "The slab was cut from the bulk crystal, with 5 atomic layers and a bare, relaxed back. The lowest 2 are held. For this record DFT relaxed all but the 24 held atoms of the slab's 66 (Ga₃₀P₃₀H₃Br₃), in a periodic cell of 11.53 by 10.87 Å at 90° (1.25 nm²) that is 25 Å high.", "dft": "Plane-wave PAW DFT, with a cutoff of 510 eV (around which the plane waves fade out), a 2×2 mesh of k-points shifted from Γ by 0.5 and 0.5 of a step, Gaussian smearing of 0.01 eV and a dipole correction. Each gas is one molecule in a box, at the same cutoff. Structures were converged on r²SCAN+rVV10's own forces, to 0.03 eV/Å unless a doubt says otherwise, by our optimiser, in which a learned potential only chooses the next point. Each energy is then a single point with a search for lower electronic states, magnetic ones included. The values in HSE06-D3(BJ), rev-vdW-DF2, RPBE and ωB97M-V are such single points on r²SCAN+rVV10's structures, and not those methods' own minima or saddles. RPBE has no dispersion term, so can put a state that dispersion binds, as it does a large adsorbed molecule, far too high.", "search": "Paths were searched with the potential PET-MAD (PET-MAD-S 1.6, learned from r²SCAN without spin), with D3(BJ) added. From 1 choice of reacting atoms it relaxed 95 poses with the bonds half made, tried to climb from 2 of them to saddles, and drove the bonds from 10 other starts, and found 11 paths, repeats included. 2 of the lowest paths were then tried in DFT. The record gives the lowest, preferring those without side reactions. A lower path, or another reaction altogether, may exist. Beside those counts, a second search from 21 new starts, with another learned potential, offered DFT no further path. The lowest product was also sought by a second search, from new starts.", "zero_point_terms": "They are harmonic, from the vibrations of 15 atoms at and around the reacting bonds, with all the others held.", "warnings": "The optimiser's points go through the program's interface for dynamics, which can warn of a trajectory's energy whenever the search jumps to an unrelated structure. A real change of electronic state at a given structure shows against its single point, and is then listed as a doubt."}, "known_errors": ["This sort of step hasn't been checked against measurements. Where 17 saddles from the same search were set against experiments, mostly for small molecules on silicon and metals, r²SCAN+rVV10's energy from the gas was off by 0.38 eV on average (70% of their mean size), and too low in 16.", "In a random 44 steps with a whole barrier, a harder search from another seed moved that by a mean 0.04 eV (3%), and lowered no highest saddle by over 0.05 eV, but in two it found only a barrier 0.3 or 0.5 eV (5 or 48%) higher. Of eight with a partial or stray path, it lowered one by 1.05 eV (75% of those barriers' mean). Of 11 with no barrier, it gave a saddle in one. ", "Energies are electronic ones, extrapolated to no smearing, with no zero-point, thermal or entropy terms and no spin–orbit coupling. They hold for this slab and coverage, and the slab's size wasn't varied for this case.", "A surface that earlier steps prepared may not be in its lowest form. "], "reacting_bonds": {"mechanism_searched": "The reacting Ga atom and its Br₃ are drawn away from every atom that holds them. They may rest on others before they desorb.", "site_and_mechanism": "directly", "bonds_to_break": ["Ga49–P59", "Br61–Ga54", "Br63–Ga50"]}, "outcome": "No saddle was found. The atoms were dragged into the product's bonding, and fell out of it when they were let go. So as far as it was followed, the step needs only the rise to the products apart. The rest of the way to the gas wasn't calculated.", "values": [{"quantity": "rise with no saddle", "definition": "The energy of the products apart less that of the surface before the step. r²SCAN+rVV10 found no saddle on the way. The other methods didn't test for one.", "eV": {"r²SCAN+rVV10": 1.59, "HSE06-D3(BJ)": 1.84, "rev-vdW-DF2": 1.37, "RPBE": 0.29, "ωB97M-V": 1.51}, "agreement": "The slab's 4 methods with dispersion span 0.47 eV, or 30% of r²SCAN+rVV10's value.", "zero_point_term_to_add_eV": {"r²SCAN+rVV10": -0.04}}, {"quantity": "reaction energy", "definition": "The energy of the products apart less that of the surface before the step. It's negative where the step releases energy. The surface after is the lowest of 2 relaxed forms.", "eV": {"r²SCAN+rVV10": 1.59, "HSE06-D3(BJ)": 1.84, "rev-vdW-DF2": 1.37, "RPBE": 0.29, "ωB97M-V": 1.51}, "agreement": "The slab's 4 methods with dispersion agree on the sign, and span 0.47 eV, or 30% of r²SCAN+rVV10's value. RPBE, without dispersion, has the same sign as r²SCAN+rVV10.", "zero_point_term_to_add_eV": {"r²SCAN+rVV10": -0.04}}], "notes": ["A separate search over sites and conformers found no product of this equation alone that lies more than 0.05 eV below this path's."], "states": {"about": "All of these are r²SCAN+rVV10's, unless a key names another method. An atom's number is its place in the cell, and a bonded neighbour is any atom within about 1.3 times the sum of the covalent radii, which at a saddle can be a mere contact. Energies count from the surface before the step, with any arriving gas far away. Stiff vibrations are the harmonic ones above 1300 cm⁻¹, of the atoms around the reacting bonds alone. A slab's gap and edges are those of the whole thin slab at its k-points, surface states and underside included, so they aren't the material's own. Those points omit Γ, so they can overstate even the slab's gap, and serve only to compare states. Where a molecule has no bound empty level, its LUMO is a state of its box. The dipole is the whole cell's, and is positive where its positive end is on top.", "in_order": [{"state": "the surface before the step", "is": "a minimum", "energy_eV": 0.0, "lengths_Å": {"Ga49–P59": 2.36, "Br61–Ga54": 2.66, "Br63–Ga50": 2.64}, "stiff_vibrations_per_cm": [2351], "bonded_neighbours_Å": {"Ga49": "Br65 2.27, Br63 2.40, Br61 2.43, P59 2.36", "Ga50": "P60 2.32, P56 2.34, P44 2.36, Br63 2.64", "Ga54": "P60 2.32, P58 2.34, P48 2.37, Br61 2.66", "P59": "H64 1.42, Ga49 2.36, Ga53 2.39, Ga38 2.41", "Br61": "Ga49 2.43, Ga54 2.66", "Br63": "Ga49 2.40, Ga50 2.64"}, "bader_charges_e": {"Ga49": 1.3, "Ga50": 0.92, "Ga54": 0.92, "P59": -0.15, "Br61": -0.51, "Br63": -0.5}, "gap_eV": {"r²SCAN+rVV10": 1.86, "HSE06-D3(BJ)": 2.3}, "band_edges_from_the_vacuum_eV": {"r²SCAN+rVV10": {"highest_filled": -6.11, "lowest_empty": -4.25}, "HSE06-D3(BJ)": {"highest_filled": -6.38, "lowest_empty": -4.08}}, "dipole_e_Å": -0.2}, {"state": "the path's start", "is": "a minimum", "energy_eV": 0.0, "lengths_Å": {"Ga49–P59": 2.36, "Br61–Ga54": 2.66, "Br63–Ga50": 2.64}}, {"state": "the path's end", "is": "no minimum, but the point to which the atoms were dragged", "energy_eV": 1.27, "lengths_Å": {"Ga49–P59": 4.31, "Br61–Ga54": 4.71, "Br63–Ga50": 4.39}}, {"state": "the surface after the step", "is": "a minimum", "stiff_vibrations_per_cm": [2336], "bonded_neighbours_Å": {"Ga50": "P60 2.32, P56 2.32, P44 2.32", "Ga54": "P58 2.31, P60 2.31, P48 2.32", "P59": "H64 1.43, Ga53 2.29, Ga38 2.36"}, "bader_charges_e": {"Ga50": 0.83, "Ga54": 0.83, "P59": -0.03}, "gap_eV": {"r²SCAN+rVV10": 1.84, "HSE06-D3(BJ)": 2.27}, "band_edges_from_the_vacuum_eV": {"r²SCAN+rVV10": {"highest_filled": -5.72, "lowest_empty": -3.88}, "HSE06-D3(BJ)": {"highest_filled": -5.96, "lowest_empty": -3.69}}, "dipole_e_Å": 0.07}, {"state": "the leaving gas", "is": "a molecule of GaBr₃", "bonded_neighbours_Å": {"Ga49": "Br61 2.25, Br63 2.25, Br65 2.25", "Br61": "Ga49 2.25", "Br63": "Ga49 2.25"}, "bader_charges_e": {"Ga49": 1.37, "Br61": -0.46, "Br63": -0.46}, "homo_lumo_gap_eV": {"r²SCAN+rVV10": 4.73, "HSE06-D3(BJ)": 5.56}}]}, "structures": {"about": "Positions in Å of the reacting groups and the atoms that hold them, with the vacuum along +z. The minima and saddles are r²SCAN+rVV10's. The slab is periodic in its plane, so two bonded atoms may be printed a cell apart.", "the path's start": "Ga38 1.96 2.82 11.88; P44 3.89 4.11 11.98; P48 -0.01 4.11 11.98; Ga49 1.97 2.77 15.94; Ga50 3.84 5.71 13.71; Ga53 -0.27 0.17 13.53; Ga54 0.04 5.71 13.73; P56 5.78 6.95 14.11; P58 -1.91 6.95 14.11; P59 1.61 1.59 13.93; P60 1.94 6.99 14.10; Br61 0.13 4.35 16.02; Br63 3.93 4.16 15.84; H64 0.48 2.45 14.00; Br65 2.00 1.55 17.86", "the surface after the step": "Ga38 1.92 2.65 12.03; P44 3.85 4.03 11.98; P48 0.01 4.05 11.96; Ga50 3.85 5.81 13.47; Ga53 -0.05 0.40 13.49; Ga54 0.00 5.81 13.47; P56 5.77 6.93 14.09; P58 -1.92 6.94 14.08; P59 1.99 1.32 13.97; P60 1.92 6.93 14.09; H64 1.41 2.35 14.77"}, "run_times": ["search for the lowest product with the learned potential PET-MAD and D3(BJ), 5 runs (62 to 66 atoms): 64 to 169 s each on 16 vCPUs (AMD EPYC, Intel Xeon).", "r²SCAN+rVV10 relaxation, with the learned potential PET-MAD choosing the steps, 14 runs (60 to 66 atoms): 37 to 113 s each on 16 vCPUs (AMD EPYC, AMD EPYC 9755, Intel Xeon, Intel Xeon 6975P-C, Intel Xeon Platinum 8488C).", "r²SCAN+rVV10 single point, with a search for lower electronic states, 17 runs (60 to 66 atoms): 83 to 168 s each on 16 vCPUs (AMD EPYC 9755, Intel Xeon, Intel Xeon 6975P-C, Intel Xeon Platinum 8488C).", "r²SCAN+rVV10 relaxation of a molecule in the DFT code, with the learned potential PET-MAD choosing the steps, 3 runs (2 to 4 atoms): 11 to 41 s each on 8 vCPUs (AMD EPYC, AMD EPYC 9755).", "r²SCAN+rVV10 single point of a molecule in the DFT code, with a search for lower electronic states, 3 runs (2 to 4 atoms): 13 to 34 s each on 8 vCPUs (AMD EPYC, AMD EPYC 9755).", "relaxations with the learned potential PET-MAD and D3(BJ) (66 atoms): 50 s on 8 vCPUs (Intel Xeon).", "search for the step's paths with the learned potential PET-MAD and D3(BJ) (66 atoms): 293 s on 16 vCPUs (AMD EPYC).", "starts for a second search with the learned potential PET-MAD and D3(BJ) (66 atoms): 68 s on 8 vCPUs (Intel Xeon).", "searches for saddles and their ends with a learned potential, and not DFT (66 atoms): 17 s on one shared H100.", "r²SCAN+rVV10 search for saddles and their ends in the DFT code, with the learned potential PET-MAD choosing the steps (66 atoms): 1,740 s on 16 vCPUs (Intel Xeon Platinum 8488C).", "first guesses at the step's saddles with the learned potential PET-MAD and D3(BJ) (66 atoms): 111 s on 16 vCPUs (AMD EPYC).", "relaxations with a learned potential, and not DFT (62 atoms): 4 s on one shared H100.", "checks of the proposed structures with the learned potential PET-MAD and D3(BJ) (66 atoms): 37 s on 8 vCPUs (AMD EPYC).", "rev-vdW-DF2 single point of a molecule in the DFT code, with a search for lower electronic states (4 atoms): 20 s on 8 vCPUs (AMD EPYC 9755).", "RPBE single point of a molecule in the DFT code, with a search for lower electronic states (4 atoms): 7 s on 8 vCPUs (AMD EPYC 9755).", "HSE06-D3(BJ) single point of a molecule in the DFT code, with a search for lower electronic states (4 atoms): 18 s on 8 vCPUs (AMD EPYC 9755).", "ωB97M-V single point of a molecule in the DFT code, with a search for lower electronic states (4 atoms): 41 s on 8 vCPUs (AMD EPYC 9755).", "rev-vdW-DF2 single point, with a search for lower electronic states, 2 runs (62 to 66 atoms): 83 to 106 s each on 16 vCPUs (AMD EPYC 9755).", "RPBE single point, with a search for lower electronic states, 2 runs (62 to 66 atoms): 45 to 72 s each on 16 vCPUs (AMD EPYC, Intel Xeon).", "HSE06-D3(BJ) single point, with a search for lower electronic states, 2 runs (62 to 66 atoms): 21 to 23 s each on one H100.", "ωB97M-V single point, with a search for lower electronic states, 2 runs (62 to 66 atoms): 37 to 41 s each on one H100.", "r²SCAN+rVV10 force constants by finite differences in the DFT code, 2 runs (62 to 66 atoms): 1,009 to 1,418 s each on 16 vCPUs (AMD EPYC 9755, Intel Xeon 6975P-C).", "r²SCAN+rVV10 force constants by finite differences in the DFT code (4 atoms): 69 s on 8 vCPUs (AMD EPYC 9755)."]}